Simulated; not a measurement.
{"step": "Al(C2H5)2(Cp)* → Al(C2H5)(Cp)* + C2H5*", "abbreviations": {"Cp": "cyclopentadienyl, C5H5"}, "face": "Ni₂Al₃(10-11)", "about": "Part of a network of reactions for the thermal atomic layer deposition of Ni2Al3 on itself. The slab was cut from the crystal at rev-vdW-DF2's lattice (a = 4.023, c = 4.895 Å), and is 8.5 Å thick, with its lowest 56% of atoms held and Al outermost. In rev-vdW-DF2 it had the lowest surface energy of 27 endings of 9 low-index faces that aren't polar, each in its smallest cell, at chemical potentials midway between those of the film's equilibria with its two neighbouring solids. In rev-vdW-DF2's tests of this slab with Cl, CO and an adatom, a finer k-mesh than the energies' moved an energy of adsorption by up to 0.01 eV (0.9%), a wider cell (where the site was the same) by 0.01 eV (0.9%), and more held layers by 0.04 eV (2.9%), where the percentages are of those energies' mean size.", "method": "Plane-wave PAW DFT in our DFT code. rev-vdW-DF2 made the structures and vibrations, from starts that learned potentials proposed, and r²SCAN+rVV10, optB88-vdW and RPBE are single points on those structures. optB88-vdW is close kin to rev-vdW-DF2, so their agreement shows little, and RPBE has no dispersion, so it binds large fragments too weakly. A star marks what is adsorbed. Each fragment is alone in its cell on a clean face, where a film that grows is crowded and rough. Energies are electronic, with no zero-point energy unless they say so. The slab is Al96Ni48, with its lowest 80 atoms held, in a cell of 1.93 nm² by 27.5 Å, with a dipole correction. Its k-mesh is 2×2 shifted for structures and 3×3 for energies, which are extrapolated from a Gaussian smearing of 0.2 eV. Each energy had a search for lower electronic states. rev-vdW-DF2's also tested for a magnet, and the other methods have spin only where it found one. Wavenumbers are with the slab held still, so by the reduced mass the stretch of a bond to one of its atoms is too low, by up to about half where that atom is much the lighter. Reactants and products are each at their lowest found, and apart, from runs that aren't among those timed here. Free molecules and solids were relaxed in rev-vdW-DF2 too, in cells and meshes of their own, and each method has one cutoff for them and the slab. Atoms count as bonded within 1.22 times the sum of their covalent radii plus 0.1 Å, and hollows of different stacking aren't told apart.", "search": "The learned potential PET-MAD began 18 scans and 40 guesses with the bonds half made, and refined the lowest, which it also tried at 24 other places. Another learned potential climbed from 32 copies of the lowest tops. DFT tried 4 of the lowest paths, and a lower one may exist. Moves between sites and conformers are taken to be faster than the step. One calculator jumped between all these structures, which is the likely cause of any warning on its trajectory's energy.", "known_errors": ["Against 15 barriers of small molecules on Ru, Rh, Ir and NiAl, derived from measurements (three are those of functionals that match molecular beams, one of them RPBE), the mean absolute error was 0.41 eV (46% of the mean size) in rev-vdW-DF2, 0.50 (55%) in r²SCAN+rVV10, 0.35 (39%) in optB88-vdW and 0.16 (18%) in RPBE. On average rev-vdW-DF2 put the 7 from the gas 0.56 eV (77%) too low, the 5 splittings on the surface 0.29 eV (31%) too low and the 3 recombinations 0.28 eV (22%) too high. In rev-vdW-DF2, 29 differences between them of over 0.2 eV (0.87 on average) were 58% off, and 86% had the right sign. So rev-vdW-DF2 missed our pass mark (0.2 eV and 25%, with differences under 50% off and 85% right in sign). RPBE met it. Trends between faces are barely tested. No measured case had a halogen, a precursor or a large ligand, or was on Mo or a silicide.", "In all 26 whole reactions that were checked against tabulated enthalpies (of metal halides, carbonyls and RuO₄), all four methods put the way from the gaseous precursor to the film too far uphill, by a mean 1.6 to 1.9 eV a molecule (47% to 57% of the mean size). Their spread doesn't show this error, and how it's shared among the steps is unknown.", "A random 162 steps were searched again on PET-MAD alone, about three times as hard and from another seed. In rev-vdW-DF2 its top was over 0.1 eV lower (about 14% of a typical barrier) in 24, and that much higher in 11. Only 10 of the lower ones were converged saddles that lead to the products, and those were at most 0.5 eV lower.", "As a test of the program alone, VASP made r²SCAN+rVV10 single points on the same structures for 1099 steps of smaller fragments without spin. Its barriers differed from our DFT code's by a mean 0.004 eV (0.6% of their mean size), and by at most 0.03."], "outcome": "In DFT a rough band between a minimum of the reactants and one of the products showed no saddle above both, so the top is the highest minimum on it.", "top_above_the_reactants_eV": {"rev-vdW-DF2": 0.24, "r²SCAN+rVV10": 0.21, "optB88-vdW": 0.25, "RPBE": 0.34, "range": "0.13 eV, 50% of their mean size (0.04 eV without RPBE)"}, "top_above_the_free_molecule_eV": {"rev-vdW-DF2": -1.81, "r²SCAN+rVV10": -1.93, "optB88-vdW": -1.85, "RPBE": -0.18, "range": "1.75 eV, 121% of their mean size (0.12 eV without RPBE)", "signs": "agree"}, "reaction_energy_eV": {"rev-vdW-DF2": -0.5, "r²SCAN+rVV10": -0.54, "optB88-vdW": -0.51, "RPBE": -0.63, "range": "0.13 eV, 24% of their mean size (0.04 eV without RPBE)", "signs": "agree"}, "rates": {"about": "By transition-state theory, at kT/h over the highest in free energy of the top and the two sides, with no tunnelling, diffusion or count of equivalent paths. Where two fragments meet, a constant is per site, and is to be multiplied by both coverages. The adsorbate's atoms vibrate harmonically on a rigid slab, with imaginary modes and those under 50 cm⁻¹ raised to that, which understates the entropy of what is loosely bound.", "°C": [200, 300, 400], "forward": {"rev-vdW-DF2_zero_point_change_to_the_top_eV": -0.01, "rev-vdW-DF2_prefactor_over_the_top_at_300_°C_per_s": "1.5e+12", "log10_rate_constant_per_s": {"rev-vdW-DF2": [9.7, 10.1, 10.5], "r²SCAN+rVV10": [10.0, 10.5, 10.8], "optB88-vdW": [9.5, 10.1, 10.4], "RPBE": [8.6, 9.2, 9.7], "range": [1.4, 1.3, 1.1], "range_without_RPBE": [0.5, 0.4, 0.4]}}, "backward": {"rev-vdW-DF2_zero_point_change_to_the_top_eV": -0.01, "rev-vdW-DF2_prefactor_over_the_top_at_300_°C_per_s": "3.0e+12", "log10_rate_constant_per_s": {"rev-vdW-DF2": [4.6, 6.1, 7.1], "r²SCAN+rVV10": [4.6, 6.0, 7.1], "optB88-vdW": [4.4, 5.9, 6.9], "RPBE": [2.1, 4.0, 5.3], "range": [2.5, 2.1, 1.8], "range_without_RPBE": [0.2, 0.2, 0.2]}}, "from_the_gas": {"about": "Of an ideal gas that is trapped at every collision, and then either leaves or takes this step, on 15 sites a nm².", "collisions_per_site_and_s_at_10_Pa": [6600.0, 6000.0, 5500.0], "log10_chance_per_collision": {"rev-vdW-DF2": [0.0, 0.0, 0.0], "r²SCAN+rVV10": [0.0, 0.0, 0.0], "optB88-vdW": [0.0, 0.0, 0.0], "RPBE": [-4.6, -4.9, -5.0], "range": [4.6, 4.9, 5.0], "range_without_RPBE": [0.0, 0.0, 0.0]}}}, "in_rev-vdW-DF2": {"apart": {"Al(C2H5)2(Cp)*": "Al to 4 Al; C to 1 Al (×3)", "Al(C2H5)(Cp)*": "Al to 4 Al; C to 1 Al (×3)", "C2H5*": "C to 1 Al"}, "along_the_path": {"before": {"eV_against_the_top_on_the_structures_mesh": -0.08, "parting_Al1–C9_Å": 2.32, "bonded": "Al to 4 Al; C to 1 Al (×4)"}, "top": {"eV_against_the_top_on_the_structures_mesh": 0.0, "parting_Al1–C9_Å": 2.94, "bonded": "Al to 4 Al; C to 1 Al (×4)"}, "after": {"eV_against_the_top_on_the_structures_mesh": 0.0, "parting_Al1–C9_Å": 2.94, "bonded": "Al to 4 Al; C to 1 Al (×4)"}}, "at_the_top": {"bonds_to_the_slab_Å": {"Al1–Al(s)": [2.59, 2.75, 2.85, 2.91], "C9–Al(s)": [2.06], "C18–Al(s)": [2.17], "C20–Al(s)": [2.03], "C22–Al(s)": [2.25]}, "own_bonds_Å": {"Al1–C2": 2.01, "C2–C5": 1.53, "C9–C12": 1.53, "C16–C18": 1.42, "C18–C20": 1.54, "Al1–C22": 2.32, "C20–C22": 1.56, "Al1–C24": 2.12, "C16–C24": 1.39, "C22–C24": 1.54}, "bader_charge_e": -2.33, "bader_charges_e": {"Al1": 1.24, "C2": -0.62, "C5": 0.03, "C9": -0.62, "C12": 0.02, "C16": -0.01, "C18": -0.46, "C20": -0.57, "C22": -0.74, "C24": -0.43}, "work_function_eV": {"clean": 3.88, "with_it": 3.63}, "largest_move_of_a_slab_atom_Å": 0.47, "wavenumbers_cm-1": "56 59 78 87 112 118 131 148 154 168 202 214 220 223 246 268 281 297 327 409 534 543 547 559 580 622 709 740 794 827 847 862 893 904 923 939 946 981 986 988 1008 1038 1066 1149 1151 1162 1183 1203 1212 1236 1329 1343 1356 1368 1392 1422 1422 1440 1440 1450 2832 2848 2852 2877 2895 2907 2935 2937 2956 2972 2979 2986 2994 3026 3078", "structure_Å": "Al1 0.00 0.00 1.99; C2 -0.72 -1.37 3.27; H3 -0.05 -1.40 4.15; H4 -0.62 -2.37 2.80; C5 -2.17 -1.18 3.73; H6 -2.87 -1.13 2.88; H7 -2.31 -0.26 4.32; H8 -2.51 -2.02 4.37; C9 2.46 -1.57 2.28; H10 2.02 -0.84 2.99; H11 3.53 -1.25 2.25; C12 2.37 -2.97 2.88; H13 2.74 -3.01 3.92; H14 1.35 -3.36 2.87; H15 3.00 -3.69 2.32; C16 0.50 2.96 3.03; H17 1.44 3.19 3.55; C18 -0.17 3.87 2.17; H19 -0.09 4.93 2.43; C20 -1.58 3.29 1.95; H21 -2.28 3.75 2.68; C22 -1.45 1.78 2.32; H23 -2.34 1.39 2.83; C24 -0.17 1.75 3.17; H25 -0.06 1.16 4.09; Al(s) -0.85 -1.74 -0.10; Al(s) 1.22 1.29 -0.11; Al(s) -1.59 1.00 0.21; Al(s) 1.92 -1.39 0.30; Al(s) 0.72 4.03 0.20; Al(s) -2.23 3.74 0.08"}}, "notes": ["Whatever has over nine atoms other than H is in a wider cell than the rest. Each energy is taken against its own cell's clean slab.", "No barrier was sought between the gas and its adsorbed state."], "doubts": ["Some of these results are doubtful; see the notes after them."], "notes_on_the_results": {"doubts": ["Al(C2H5)2(Cp)* has a ring that lies on the slab, and holds its Al by only one carbon, so it's well on the way to splitting.", "Al(C2H5)(Cp)* has a ring that lies on the slab, and holds its Al by only one carbon, so it's well on the way to splitting."]}, "run_times": ["a search for a fragment's poses with the learned potential PET-MAD (169 atoms): 2,144 s on 16 vCPUs (AMD EPYC).", "a search for a step's saddles with the learned potential PET-MAD (169 atoms): 5,244 s on 16 vCPUs (AMD EPYC).", "rev-vdW-DF2 search for a saddle and its ends in our DFT code, with the learned potential PET-MAD choosing the steps, 2 runs (169 atoms): 1,575 to 2,792 s each on 16 vCPUs (AMD EPYC).", "rev-vdW-DF2 relaxation of a slab in our DFT code (144 atoms): 128 s on 16 vCPUs (Intel Xeon).", "rev-vdW-DF2 single point on a slab in our DFT code, with a search for lower electronic states, 2 runs (144 atoms): 99 to 707 s each on 16 vCPUs (AMD EPYC, Intel Xeon).", "r²SCAN+rVV10 single point on a slab in our DFT code, with a search for lower electronic states, 2 runs (144 to 169 atoms): 372 to 380 s each on 16 vCPUs (Intel Xeon).", "optB88-vdW single point on a slab in our DFT code, with a search for lower electronic states, 2 runs (144 to 169 atoms): 102 to 123 s each on 16 vCPUs (AMD EPYC).", "RPBE single point on a slab in our DFT code, with a search for lower electronic states, 2 runs (144 to 169 atoms): 76 to 87 s each on 16 vCPUs (AMD EPYC).", "searches for saddles and their ends with a learned potential, and not DFT (169 atoms): 45 s on one shared H100.", "a run of our DFT code that needed more memory (169 atoms): 332 s on 16 vCPUs (AMD EPYC).", "rev-vdW-DF2 single point on a slab in our DFT code, with a search for lower electronic states (169 atoms): 444 s on 32 vCPUs (AMD EPYC).", "rev-vdW-DF2 force constants of an adsorbate by finite differences in our DFT code, 5 runs (169 atoms): 1,124 to 2,308 s each on 16 vCPUs (AMD EPYC, Intel Xeon)."]}